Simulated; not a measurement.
{"formula": "Sr4Zr4O11", "space_group": "Pm", "property": "elastic stiffness", "method": {"name": "r²SCAN, from the stresses under strains of about 1% with the atoms relaxed, at 0 K", "program": "dft", "known_error": "In our tests of r²SCAN on semiconductors and insulators without moments, the bulk modulus was typically 6% from the measured one (167 crystals), and the shear modulus 4%, mostly too high (57)."}, "notes": ["The constants are the independent ones, in Voigt's notation, with x along a and y in the plane of a and b.", "The first three moduli are a polycrystal's, as Hill's means of Reuss's and Voigt's bounds, and they give the sound speeds and the Debye temperature. The hydrostatic bulk modulus is a single crystal's, in the limit of zero pressure. The minimum conductivity is Cahill's estimate of what vibrations alone would carry in the same solid fully disordered, at high temperature, and isn't the crystal's.", "An elastically stable crystal can still have unstable vibrations."], "caution": "The crystal's structure or ground state is in some doubt; see the notes after the results.", "values": {"bulk_modulus_GPa": 140, "shear_modulus_GPa": 80.2, "young_modulus_GPa": 202, "poisson_ratio": 0.26, "elastically_stable": true, "elastic_constants_GPa": {"C11": 257, "C12": 85.2, "C13": 100, "C22": 212, "C23": 79.9, "C33": 266, "C44": 79.3, "C55": 91.9, "C66": 75.1, "C15": -0.6, "C25": -3.5, "C35": 3.7, "C46": -0.3}, "density_g_per_cm3": 5.32, "hydrostatic_bulk_modulus_GPa": 138, "bulk_modulus_bounds_GPa": [138, 141], "shear_modulus_bounds_GPa": [79.8, 80.6], "universal_anisotropy_index": 0.06, "bulk_over_shear_modulus": 1.74, "young_moduli_along_x_y_z_GPa": [203, 174, 215], "linear_compressibilities_along_x_y_z_per_TPa": [2.06, 3.11, 2.05], "longitudinal_sound_speed_km_per_s": 6.81, "transverse_sound_speed_km_per_s": 3.88, "mean_sound_speed_km_per_s": 4.32, "debye_temperature_K": 525, "minimum_lattice_thermal_conductivity_W_per_m_K": 1.4}, "structure": {"cell": {"a": 5.8, "b": 8.219, "c": 5.841, "beta": 90.09}, "sites": [["Sr", "1a", 0, 0, 0], ["Sr", "1a", 0.4911, 0, 0.5046], ["Sr", "1b", 0.4974, 0.5, 0.4575], ["Sr", "1b", 0.9775, 0.5, 0.942], ["Zr", "2c", 0.4949, 0.2492, 0.9752], ["Zr", "2c", 0.9938, 0.2507, 0.4728], ["O", "1a", 0.5713, 0, 0.9492], ["O", "1a", 0.9277, 0, 0.4508], ["O", "1b", 0.0622, 0.5, 0.492], ["O", "2c", 0.2116, 0.2134, 0.7583], ["O", "2c", 0.2835, 0.2164, 0.2567], ["O", "2c", 0.7112, 0.2834, 0.6877], ["O", "2c", 0.7797, 0.2866, 0.1867]], "relaxed_in": "r²SCAN", "starting_structure": "a calculated one from the Open Quantum Materials Database"}, "ground_state": {"method": "r²SCAN", "program": "dft", "energy_above_hull_meV_per_atom": 57, "magnetic_order": "none"}, "notes_on_the_results": {"notes": ["The remaining notes are on the crystal's structure and ground state.", "In r²SCAN, a gap as narrow as this crystal's is often half the real one, or less."]}, "run_times": {"this_property": ["r²SCAN relaxation in a fixed cell for the elastic constants, 9 runs (19 atoms, 1,056 k-points): from 3.6 min (3 steps) to 12 min (6 steps) on 16 vCPUs, summing to 79 min.", "r²SCAN single point for the elastic constants (19 atoms, 1,056 k-points): 59 s on 16 vCPUs (AMD EPYC).", "Together these used 21 vCPU-hours."]}}